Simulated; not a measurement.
{"series": "Planar faults in hexagonal-diamond Ge", "what_changes": "the fault or slip", "about": "These values are gathered from the members' own records, and the series may have further members that aren't given here. A pair of members is compared in the methods that have both. The methods disagree on it if two put it in opposite orders, each by more than any stated margin, and it's otherwise too close to tell if one is within that margin. Signs are counted likewise. A percentage is null where the mean size is within the margin. Agreement between methods doesn't show that they're right.", "quantities": [{"quantity": "the fault's energy, in mJ/m²", "methods_and_checks": [{"for": ["I1 stacking fault on (0 0 0 1)", "I2 stacking fault on (0 0 0 1)", "I3 (T2) stacking fault on (0 0 0 1)", "extrinsic stacking fault on (0 0 0 1)", "inclusion of four cubically stacked layers on (0 0 0 1)"], "about": "r²SCAN relaxed a member in our DFT code, with plane waves and PAW, and any other functional is a single point on that structure, scaled to its own volume but for HSE06 and TASK. Against measured intrinsic, I2 and single Shockley faults in 20 semiconductors, the median error was 10% (6 mJ/m²) in r²SCAN, 11% in HSE06, 18% in PBEsol and 29% in LDA. r²SCAN missed by a factor of 1.7 to 4.6 in ZnO, where it was low, and in GaN, InN, BeO, ZnS and ZnSe, where it was high. Other stackings' energies weren't checked."}, {"for": ["prismatic stacking fault on (1 1 -2 0), with a shift of 1/2[1 -1 0 1]"], "about": "r²SCAN relaxed a member in our DFT code, with plane waves and PAW, and any other functional is a single point on that structure, scaled to its own volume but for HSE06 and TASK. Boundaries of this sort haven't been checked against measurements."}], "members": [{"member": "I1 stacking fault on (0 0 0 1)", "r2SCAN": -44.3, "HSE06": -39.8, "PBEsol": -40.2, "LDA": -42.2}, {"member": "I2 stacking fault on (0 0 0 1)", "r2SCAN": -85.0, "HSE06": -76.3, "PBEsol": -77.6, "LDA": -81.0, "r2SCAN in VASP": -84.2}, {"member": "I3 (T2) stacking fault on (0 0 0 1)", "r2SCAN": -88.6, "HSE06": -79.9, "PBEsol": -81.2, "LDA": -85.1}, {"member": "extrinsic stacking fault on (0 0 0 1)", "r2SCAN": -125.0, "HSE06": -112.0, "PBEsol": -114.0, "LDA": -118.0}, {"member": "inclusion of four cubically stacked layers on (0 0 0 1)", "r2SCAN": -165.0, "HSE06": -148.0, "PBEsol": -150.0, "LDA": -156.0}, {"member": "prismatic stacking fault on (1 1 -2 0), with a shift of 1/2[1 -1 0 1]", "note": "In HSE06 our DFT code warned of gap_may_close. That is a numerical caution on a cell with little or no gap, and not a finding.", "r2SCAN": 504.0, "HSE06": 489.0, "PBEsol": 440.0, "LDA": 477.0}], "agreement": {"margin": 2.0, "all methods": {"on_each_member's_sign": {"agree": 6, "disagree": 0}, "on_each_pair's_order": {"agree": 15, "disagree": 0}}, "HSE06 against r2SCAN": {"on_each_member's_sign": {"agree": 6, "disagree": 0}, "on_each_pair's_order": {"agree": 15, "disagree": 0}, "mean_difference": 6.15, "mean_absolute_difference_as_percent_of_the_mean_size": 6.6, "mean_absolute_difference_in_changes_between_members_as_percent_of_their_mean_size": 5.2}, "PBEsol against r2SCAN": {"on_each_member's_sign": {"agree": 6, "disagree": 0}, "on_each_pair's_order": {"agree": 15, "disagree": 0}, "mean_difference": -3.18, "mean_absolute_difference_as_percent_of_the_mean_size": 10.8, "mean_absolute_difference_in_changes_between_members_as_percent_of_their_mean_size": 11.6}, "LDA against r2SCAN": {"on_each_member's_sign": {"agree": 6, "disagree": 0}, "on_each_pair's_order": {"agree": 15, "disagree": 0}, "mean_difference": -0.233, "mean_absolute_difference_as_percent_of_the_mean_size": 5.2, "mean_absolute_difference_in_changes_between_members_as_percent_of_their_mean_size": 5.4}}}, {"quantity": "the narrowing of the gap in the repeated cell, in eV", "methods_and_checks": ["Repeating the fault confines an edge that it doesn't bind, which lessens a narrowing or makes it negative. A lone fault has no such part. r²SCAN relaxed a member in our DFT code, with plane waves and PAW, and any other functional is a single point on that structure, scaled to its own volume but for HSE06 and TASK. Against 12 measured falls of an exciton's energy at stacking faults, HSE06's narrowing had a median error of 23% (0.03 eV). It was within 15% for six of seven faults in 4H-SiC and 78% too large for the (4,1) fault, and 31 to 52% too small in GaN, ZnO and GaAs. Other boundaries' levels weren't checked. Cells half as long again moved five narrowings by 0.02 eV (14%) on average, and more than doubled 3C-SiC's, which is polar."], "members": [{"member": "I1 stacking fault on (0 0 0 1)", "HSE06": -0.018, "r2SCAN": -0.017, "TASK": -0.017}, {"member": "I2 stacking fault on (0 0 0 1)", "HSE06": -0.026, "r2SCAN": -0.024, "TASK": -0.025}, {"member": "I3 (T2) stacking fault on (0 0 0 1)", "HSE06": -0.028, "r2SCAN": -0.027, "TASK": -0.027}, {"member": "extrinsic stacking fault on (0 0 0 1)", "HSE06": -0.029, "r2SCAN": -0.028, "TASK": -0.029}, {"member": "inclusion of four cubically stacked layers on (0 0 0 1)", "HSE06": -0.031, "r2SCAN": -0.03, "TASK": -0.031}, {"member": "prismatic stacking fault on (1 1 -2 0), with a shift of 1/2[1 -1 0 1]", "note": "In HSE06 our DFT code warned of gap_may_close. That is a numerical caution on a cell with little or no gap, and not a finding.", "HSE06": 0.028, "r2SCAN": 0.032, "TASK": 0.059}], "agreement": {"margin": 0.01, "all methods": {"on_each_member's_sign": {"agree": 6, "disagree": 0}, "on_each_pair's_order": {"agree": 7, "disagree": 0, "too_close_to_tell": 8}}, "r2SCAN against HSE06": {"on_each_member's_sign": {"agree": 6, "disagree": 0}, "on_each_pair's_order": {"agree": 7, "disagree": 0, "too_close_to_tell": 8}, "mean_difference": 0.00167, "mean_absolute_difference_as_percent_of_the_mean_size": 6.2, "mean_absolute_difference_in_changes_between_members_as_percent_of_their_mean_size": 5.5}, "TASK against HSE06": {"on_each_member's_sign": {"agree": 6, "disagree": 0}, "on_each_pair's_order": {"agree": 7, "disagree": 0, "too_close_to_tell": 8}, "mean_difference": 0.00567, "mean_absolute_difference_as_percent_of_the_mean_size": 21.2, "mean_absolute_difference_in_changes_between_members_as_percent_of_their_mean_size": 47.9}}}]}